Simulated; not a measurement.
{"formula": "NbCoRhPt", "space_group": "Pmmm", "property": "magnetocrystalline anisotropy and orbital moments", "method": {"name": "r²SCAN with spin–orbit coupling, in the projected form, by second variation, summed by tetrahedra", "program": "dft", "known_error": "On 20 ferromagnetic metals in our tests, given their measured structures and orders, it had the measured easy direction for 16 and the anisotropy constant within a factor of two for 10, but another order can reverse its sign. r²SCAN has no unique form for spins that can tilt. On 60 random magnets with small cells, in the DFT code but with smearing, older PAW data and coarser k-meshes, the spin–orbit part in its multicollinear form, which we trust less, differed from the projected form's by a median of 21%, and had the other sign for 6. In the projected form, second variation came within 10% of self-consistent runs for 56 of the 58 of those that had both."}, "notes": ["The anisotropy is for 0 K, and includes the dipolar energy. We haven't tested the orbital moments against measurements.", "The remaining notes are on the crystal's structure and ground state.", "r²SCAN puts the magnetic metals Cr, Fe and Co too low in energy beside many of their compounds, so one that has been made can seem unstable, most of all where that element is among its competing phases.", "r²SCAN can give a metal moments that are too large, or that the real one lacks, and can choose the wrong order."], "caution": "Some of these results are doubtful; see the notes after them.", "structure": {"cell": {"a": 3.796, "b": 3.819, "c": 3.921}, "sites": [["Nb", "1a", 0, 0, 0], ["Co", "1d", 0.5, 0, 0.5], ["Rh", "1f", 0.5, 0.5, 0], ["Pt", "1g", 0, 0.5, 0.5]], "relaxed_in": "r²SCAN", "starting_structure": "a calculated one from the Alexandria database"}, "values": {"anisotropy_constant_MJ_per_m3": 0.47, "anisotropy_energy_meV_per_magnetic_atom": 0.17, "easy_axis": "c", "hard_axis": "a", "direction_is_clear_of_the_k_point_error": true, "orbital_moments_μB": {"spins along c": {"Nb": 0.004, "Co": 0.035}, "spins along b": {"Nb": -0.008, "Co": 0.059}}}, "ground_state": {"method": "r²SCAN", "program": "dft", "energy_above_hull_meV_per_atom": 12, "magnetic_order": "antiferromagnetic"}, "notes_on_the_results": {"notes": ["In the calculated order, spins are parallel out to 3.80 Å, and opposed in all of the Co–Co pairs at 3.82 Å and in none at 3.92 Å. The real crystal's pattern can be another.", "Spin–orbit coupling is added to the collinear state by second variation. In r²SCAN the spin moments within atomic spheres are Nb ±0.05, Co ±1.66 μB.", "The easiest direction is c. Spins along b cost 0.167 meV per magnetic atom more, and along a, the hardest, 0.391. The barrier between the first two is K = 0.47 MJ/m³, to within about 0.04 from the k-points and how they are summed.", "In meV per magnetic atom, the energy along b less that along c is made of +0.170 from spin–orbit coupling in second variation with smearing, −0.017 from removing the smearing and +0.013 from the dipolar fields between the atoms (without a sample's shape). Half the change in each element's spin–orbit energy is Nb −0.140, Co −0.228, Rh −0.215, Pt +0.722. That splits what two elements cause together equally between them, and would add up to the first part if second order were exact.", "Orbital moments are means over a site's atoms, projected on orthogonalised (Löwdin) atomic orbitals, in second variation, and positive where parallel to the atom's spin.", "The elements' parts nearly cancel, so second variation may be far off a self-consistent result.", "The dipolar part is summed over the spin density of the run without spin–orbit coupling. It leaves out each atom's field on itself, taking an atom to be all the points that lie nearest to it.", "In its projected form, r²SCAN sees the spin density only along the direction that is being tested, so a tilt of the spins away from that direction has no exchange field.", "The finest k-mesh has 3,920 points. The directions' energies are summed on it by tetrahedra, which have no smearing but converge more slowly with the k-mesh. The density, the spin and orbital moments and the elements' shares have a Gaussian smearing of 0.1 eV. The PAW data and the cutoff, of 627 eV, are the defaults of the DFT code."]}, "run_times": {"this_property": ["r²SCAN single point (8 atoms, 490 k-points, spin-polarised): 48 s on 4 vCPUs (Intel Xeon).", "NumPy and SciPy, dipolar sum over the spin density: 4 s on 4 vCPUs (Intel Xeon).", "r²SCAN single point with force-theorem magnetic anisotropy, continued from the converged state (8 atoms, 490 k-points, 3,920-point k-mesh for the non-self-consistent bands, spin-polarised): 7.1 min on 4 vCPUs (Intel Xeon).", "Together these used 32 vCPU-minutes."]}}